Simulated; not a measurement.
{"formula": "WSe2", "space_group": "P6_3/mmc", "property": "relaxed structure and ground state", "method": {"name": "PBE+D3", "program": "dft", "in_general": "The crystal is relaxed with density functional theory in a plane-wave PAW code, using PBE+D3, with spin. That is PBE, a GGA functional, with the D3(BJ) correction for dispersion forces. DFT starts from a learned potential's guess (PET-MAD or PET-OMat) where that lies near the starting structure, and from the starting structure too where the guess goes far. A few collinear magnetic orders are tried wherever a moment survives, and the relaxation keeps the starting symmetry unless such an order lowers it. All this is at 0 K, for perfectly ordered crystals, without zero-point energy, spin–orbit coupling or a Hubbard U."}, "values": {"volume_Å3_per_atom": 19.84, "density_g_per_cm3": 9.53, "formation_energy_eV_per_atom": -0.56, "band_gap_eV": 0.87, "least_direct_gap_eV": 1.57, "magnetic_order": "none"}, "structure": {"cell": {"a": 3.279, "c": 12.786}, "sites": [["W", "2c", "1/3", "2/3", 0.25], ["Se", "4f", "1/3", "2/3", 0.6183]], "relaxed_in": "PBE+D3", "starting_structure": "a measured one from the Crystallography Open Database", "before_relaxation": {"space_group": "P6_3/mmc", "cell": {"a": 3.282, "c": 12.96}, "sites": [["W", "2c", "1/3", "2/3", 0.25], ["Se", "4f", "1/3", "2/3", 0.6211]]}}, "measured": ["Measured at an unlisted temperature: a = 3.282 Å and c = 12.960 Å (Schutte et al., Journal of Solid State Chemistry, 1987; COD 9012193). The relaxed volume is 1.5% smaller. In the measured cell, the relaxed fractional coordinates put every atom within 0.04 Å of its measured place."], "notes_on_the_results": {"notes": ["Relaxed WSe₂: space group P6_3/mmc, 6 atoms in the primitive cell, 19.84 Å³ per atom, 9.53 g/cm³", "Neighbours: W has 6 Se at 2.53 Å and 6 W at 3.28 Å [WSe₆ trigonal prism]. Se has 3 W at 2.53 Å.", "The strongest bonds, judged by their lengths, form layers, and the shortest contact between those is Se–Se at 3.57 Å.", "Formation energy: −0.560 eV per atom, from bcc W (space group Im-3m) and trigonal Se (space group P3_121).", "Magnetism: no moments survive from a start with parallel spins.", "Band gap (PBE+D3): 0.87 eV, indirect, from Γ to a point near k = (0.18, 0.18, 0). The least direct gap is 1.57 eV, at K. Here k is in the reciprocal axes of the conventional cell."]}, "run_times": {"this_calculation": ["PBE+D3 single point (6 atoms, 98 k-points, spin-polarised): 8 s on 4 vCPUs (Intel Xeon).", "PBE+D3 relaxation, 3 runs (6 atoms): from 8 s (98 k-points, 2 steps) to 17 s (363 k-points, 4 steps) on 4 vCPUs (Intel Xeon), summing to 38 s.", "PBE+D3 single point with band energies, 2 runs (6 atoms, 300 k-points): 6 s (bands at 20 k-points) and 14 s (bands at 109 k-points) on 4 vCPUs (Intel Xeon).", "s-dftd3, D3 dispersion energies at several volumes (6 atoms): 1 s on 4 vCPUs (AMD EPYC).", "Together these used 4.5 vCPU-minutes."]}}